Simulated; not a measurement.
{"formula": "Na2AgMnBr6", "space_group": "P1", "property": "electric field gradients and quadrupole couplings", "method": {"name": "r²SCAN+U+rVV10 (U = 1.7 eV on Mn)", "program": "dft", "known_error": "In our tests on 74 crystals, none a known magnet or with a U, 83 quadrupole couplings lay typically 10% from the measured ones, but small ones can be far off, and in four salts with nearly degenerate d orbitals Fe's Mössbauer splittings were mostly 1.6 to 3 times too large."}, "notes": ["The gradients are for atoms at rest. Vzz is the tensor's principal value of largest size. A coupling is the size of eQVzz/h, for the isotope's tabulated quadrupole moment Q (Stone, IAEA, INDC(NDS)-0833, 2021). A site's number counts its element's sites in the structure's order.", "The gradients are those of the magnetic state, whose order, uneven filling of the orbitals or slight distortion can give a site a gradient or an asymmetry that the structure's symmetry forbids. Where it makes a site's atoms differ, the largest is given. An NQR line leaves out the hyperfine field of that order, which would split it.", "The remaining notes are on the crystal's structure and ground state.", "r²SCAN+U+rVV10 can choose the wrong magnetic order, or give one to a crystal that really has none."], "caution": "The crystal's structure or ground state is in some doubt; see the notes after the results.", "values": {"sites": {"Na1": {"Vzz_1e21_V_per_m2": 0.33, "asymmetry": 0.1, "isotope": "23Na", "quadrupole_coupling_size_MHz": 0.829, "highest_NQR_line_MHz": 0.415}, "Na2": {"Vzz_1e21_V_per_m2": 0.27, "asymmetry": 0.31, "isotope": "23Na", "quadrupole_coupling_size_MHz": 0.689, "highest_NQR_line_MHz": 0.35}, "Ag": {"Vzz_1e21_V_per_m2": -1.57, "asymmetry": 0.2}, "Mn": {"Vzz_1e21_V_per_m2": -0.89, "asymmetry": 0.22, "isotope": "55Mn", "quadrupole_coupling_size_MHz": 7.14, "highest_NQR_line_MHz": 2.12}, "Br1": {"Vzz_1e21_V_per_m2": 27.0, "asymmetry": 0.27, "Vzz_axis": "towards a neighbouring Mn", "isotope": "79Br", "quadrupole_coupling_size_MHz": 201, "highest_NQR_line_MHz": 102}, "Br2": {"Vzz_1e21_V_per_m2": 27.5, "asymmetry": 0.26, "Vzz_axis": "towards a neighbouring Mn", "isotope": "79Br", "quadrupole_coupling_size_MHz": 205, "highest_NQR_line_MHz": 104}, "Br3": {"Vzz_1e21_V_per_m2": 29.3, "asymmetry": 0.3, "Vzz_axis": "at 20° to its shortest bond (to Mn)", "isotope": "79Br", "quadrupole_coupling_size_MHz": 218, "highest_NQR_line_MHz": 111}, "Br4": {"Vzz_1e21_V_per_m2": 29.7, "asymmetry": 0.24, "Vzz_axis": "at 19° to its shortest bond (to Mn)", "isotope": "79Br", "quadrupole_coupling_size_MHz": 222, "highest_NQR_line_MHz": 112}, "Br5": {"Vzz_1e21_V_per_m2": 28.7, "asymmetry": 0.26, "Vzz_axis": "at 19° to its shortest bond (to Mn)", "isotope": "79Br", "quadrupole_coupling_size_MHz": 214, "highest_NQR_line_MHz": 108}, "Br6": {"Vzz_1e21_V_per_m2": 29.4, "asymmetry": 0.28, "Vzz_axis": "at 21° to its shortest bond (to Mn)", "isotope": "79Br", "quadrupole_coupling_size_MHz": 219, "highest_NQR_line_MHz": 111}}}, "structure": {"cell": {"a": 7.046, "b": 7.146, "c": 7.374, "alpha": 61.98, "beta": 61.58, "gamma": 59.54}, "sites": [["Na", "1a", 0, 0, 0], ["Na", "1a", 0.4948, 0.4914, 0.5132], ["Ag", "1a", 0.1998, 0.1949, 0.4103], ["Mn", "1a", 0.6974, 0.6923, 0.9152], ["Br", "1a", 0.0523, 0.8129, 0.6846], ["Br", "1a", 0.3383, 0.5741, 0.1611], ["Br", "1a", 0.4457, 0.0558, 0.6757], ["Br", "1a", 0.5721, 0.9248, 0.1738], ["Br", "1a", 0.8237, 0.4405, 0.6768], ["Br", "1a", 0.9341, 0.3262, 0.1711]], "relaxed_in": "r²SCAN+U+rVV10 (U = 1.7 eV on Mn)", "starting_structure": "a calculated one from the Alexandria database"}, "ground_state": {"method": "r²SCAN+U+rVV10", "program": "dft", "energy_above_hull_meV_per_atom": 39, "magnetic_order": "ferromagnetic"}, "notes_on_the_results": {"notes": ["By Löwdin's projections, Br3's p orbital along the axis of Vzz holds 1.71 electrons, and the two across it 1.93 each on average; Br4's p orbital along the axis of Vzz holds 1.71 electrons, and the two across it 1.93 each on average; Br6's p orbital along the axis of Vzz holds 1.71 electrons, and the two across it 1.93 each on average. These counts move charge from anions to cations, so they compare only between sites with like neighbours, and to about 0.03 electron. In our tests such counts followed large changes of a gradient, but not always those of about 10%.", "At Na1, Na2, Ag and Mn, a coarser mesh of k-points may change the gradient by up to a quarter, or by 0.04 × 10²¹ V/m² where it is small.", "The remaining notes are on the crystal's structure and ground state.", "The electrons with a U may settle in several states, and this is the lowest that a search found in this cell.", "The crystal comes out as a metal with its U, which suits insulators: a U favours moments, and an order of charges or orbitals that would open a gap can be missed."]}, "run_times": {"this_property": ["r²SCAN+U+rVV10 single point with electric field gradients, 2 runs (10 atoms, spin-polarised): 2.2 min (9×9×9 k-mesh) and 9.9 min (1,584 k-points) on 16 vCPUs.", "r²SCAN+U+rVV10 single point (10 atoms, 392 k-points, spin-polarised): 3.7 min on 16 vCPUs (Intel Xeon).", "Together these used 4.2 vCPU-hours."]}}